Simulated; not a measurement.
{"formula": "Nb4N5", "space_group": "I4/m", "property": "orbital make-up of the electronic states", "method": {"name": "r²SCAN, with Löwdin's projections of the states", "program": "our DFT code", "known_error": "In our tests on 61 crystals, our DFT code and VASP agreed within 0.05 eV on a centre and 1 point on a share nine times in ten, but another choice of orbitals often changes a share by 10 to 60% of itself, and typically moves a centre by 0.1 eV, or by 0.3 for an early metal's d and 0.7 for a metal's p."}, "notes": ["Our DFT code projects the states on free atoms' orbitals, made orthogonal by Löwdin's method, and our own script averages over energy, so counts and shares are approximate.", "A shell's centre is the mean energy of the middle 80% of its filled states, over all its element's atoms, and its marks are the means around their 10% and 90% points. Its count includes its share of the bonds, so a formally empty shell has one too.", "What a shell has below the lowest energy that is counted, as in the 2s bands of N, O and F, is left out, so its count can be short.", "Energies are from the Fermi level, and states are counted down to −12 eV. A shell may have gaps between its marks, so its centre is a mean and needn't be a level. Weight in a distant band can pull a mark far out, and the centre too.", "Densities of states are of both spins, and are converged to about 5%, except beside narrow peaks and in dips. Those at the Fermi level are averaged over about 0.1 eV, so beside a steep edge they take in its tail.", "The rest of the states lies in shells that aren't named, such as most elements' outer s, or in no orbital, as between the atoms. Most metals' empty p shells aren't projected on, so their neighbours' counts and shares take in part of that weight."], "values": {"filled_shells": {"Nb 4d": {"electrons_per_atom": 3.2, "centre_eV": -4.66, "lower_mark_eV": -7.1, "upper_mark_eV": -0.9}, "N 2p": {"electrons_per_atom": 4.1, "centre_eV": -5.2, "lower_mark_eV": -7.1, "upper_mark_eV": -2.7}}, "states_at_the_fermi_level_per_eV_per_atom": 0.2, "mean_states_per_eV_per_atom_in_ranges_from_the_fermi_level": {"−1.5 to 0 eV": 0.25, "−0.3 to 0 eV": 0.17, "0 to 0.3 eV": 0.24, "0 to 1.5 eV": 0.5}, "shares_at_the_fermi_level_percent": {"Nb 4d": 73, "N 2p": 23, "the rest": 4}, "states_at_the_fermi_level_per_eV_per_atom_of_its_element": {"Nb 4d": 0.33, "N 2p": 0.084}}, "structure": {"cell": {"a": 6.884, "c": 4.275}, "sites": [["Nb", "8h", 0.105, 0.2834, 0], ["N", "2a", 0, 0, 0], ["N", "8h", 0.1922, 0.5929, 0]], "relaxed_in": "r²SCAN", "starting_structure": "a measured one from the Crystallography Open Database"}, "ground_state": {"method": "r²SCAN", "program": "our DFT code", "energy_above_hull_meV_per_atom": 26, "magnetic_order": "none"}, "notes_on_the_results": {"notes": ["Within 1.5 eV of the Fermi level the density of states, per eV and atom and averaged over about 0.1 eV, is highest (0.72) at +1.45 eV. Within 1.5 eV of the Fermi level it is lowest (0.15) at −0.40 eV."]}, "run_times": {"this_property": ["Our DFT code, r²SCAN single point with density of states (9 atoms, 10×10×10 k-mesh, 18×18×18 k-mesh for the density of states): 24 s on 16 vCPUs (AMD EPYC)."]}}